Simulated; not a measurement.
{"formula": "LiRaYS3", "space_group": "Cmcm", "property": "relaxed structure and formation energy", "method": {"name": "r²SCAN", "program": "dft", "known_error": "On compounds other than oxides and halides in our tests, it missed measured formation enthalpies by 0.06 eV per atom and volumes by 1.6% on average."}, "notes": ["A learned potential took the relaxation's first steps, and DFT finished it. No distortion of lower symmetry was looked for, except any that an order of spins or orbitals brings, so the crystal may be unstable against one.", "The values with spin–orbit coupling rest on a further run, with no atom moved. All the others leave it out.", "The hull is built from a list of measured and predicted phases of these elements, in the same method. Most of those were relaxed by a learned potential and then loosely by DFT, which in a few left the potential's cell as it was.", "In our tests the cohesive energies of 22 transition metals missed by 0.4 eV per atom on average, and a compound carries its elements' errors in proportion.", "A label such as S1 counts that element's sites, in the structure's order.", "Our list of phases has no other structure of this formula, so none was compared.", "Nearly all the compounds of Ra from which the hull is built are copies of like elements' compounds, so a missing competing phase is likelier than usual.", "Radium has no stable isotope, so this crystal is radioactive.", "The gap in r²SCAN is typically 20 to 30% too narrow, by our tests."], "structure": {"cell": {"a": 4.132, "b": 13.813, "c": 10.338}, "sites": [["Li", "4c", 0, 0.4688, 0.25], ["Ra", "4c", 0, 0.7431, 0.25], ["Y", "4a", 0, 0, 0], ["S", "4c", 0, 0.0608, 0.25], ["S", "8f", 0, 0.3724, 0.0583]], "relaxed_in": "r²SCAN", "before_relaxation": {"source": "a guess, made by putting other elements into another crystal's structure, with its cell estimated from like compounds, by learned potentials and a fit to DFT's volumes", "space_group": "Cmcm", "cell": {"a": 4.15, "b": 13.774, "c": 10.38}, "sites": [["Li", "4c", 0, 0.4659, 0.25], ["Ra", "4c", 0, 0.7404, 0.25], ["Y", "4a", 0, 0, 0], ["S", "4c", 0, 0.0566, 0.25], ["S", "8f", 0, 0.3723, 0.0551]]}}, "values": {"formation_energy_eV_per_atom": -2.22, "energy_above_hull_meV_per_atom": 0, "cohesive_energy_eV_per_atom": 4.89, "band_gap_eV": 2.35, "gap_is_direct": false, "least_direct_gap_eV": 2.55, "density_g_per_cm3": 4.71, "volume_Å3_per_atom": 24.58, "magnetic_order": "none", "formation_energy_with_spin_orbit_eV_per_atom": -2.219, "band_gap_with_spin_orbit_eV": 2.31, "least_direct_gap_with_spin_orbit_eV": 2.54, "dimensions_of_bonding": 3, "is_polar": false, "nearest_neighbours_Å": {"Li–S": 2.39, "Y–S": 2.72, "Ra–S": 3.26}, "neighbours": {"Li": "4 S (2 at 2.39 and 2 at 2.43 Å) [LiS₄ tetrahedron, angles 107 to 117°]", "Ra": "8 S (2 at 3.26, 4 at 3.37 and 2 at 3.56 Å)", "Y": "6 S (2 at 2.72 and 4 at 2.78 Å) [YS₆ octahedron, angles 84 to 96°]", "S1": "2 Li at 2.43 Å (117° apart), 2 Y at 2.72 Å and 2 Ra at 3.26 Å", "S2": "1 Li at 2.39 Å, 2 Y at 2.78 Å and 3 Ra (2 at 3.37 and 1 at 3.56 Å)"}, "shortest_distances_of_other_pairs_Å": {"Li–Y": 3.34, "Li–Ra": 3.74}, "lowest_mixture_of_other_formulas": [{"formula": "RaY2S4", "space_group": "Pnma", "share_of_atoms": 0.583, "formation_energy_eV_per_atom": -2.445, "structure_is_by_analogy": true}, {"formula": "Li2S", "space_group": "Fm-3m", "share_of_atoms": 0.25, "formation_energy_eV_per_atom": -1.511, "structure_is_from": "the Materials Project"}, {"formula": "RaS", "space_group": "Fm-3m", "share_of_atoms": 0.167, "formation_energy_eV_per_atom": -2.269, "structure_is_by_analogy": true}], "energy_above_that_mixture_meV_per_atom": -38}, "notes_on_the_results": {"notes": ["Through its 4 S, Li shares edges with 3 Ra and 4 Y, and corners with 2 Li (Li–S–Li 117°) and 4 Ra. Through its 8 S, Ra shares faces with 2 Ra, edges with 3 Li, 4 Ra and 6 Y, and corners with 4 Li and 4 Y. Through its 6 S, Y shares edges with 4 Li, 6 Ra and 2 Y, and corners with 4 Ra and 2 Y (Y–S–Y 144°).", "The formation energy is relative to bcc Li, bcc Ra, hcp Y (ferromagnetic in r²SCAN, unlike the real metal; the moments lower that metal by about 40 meV per Y atom) and orthorhombic S₈.", "No moments survive from a start with parallel spins.", "The band gap is indirect, from Γ to the zone-boundary point k = (0, 1, 0). The least direct gap lies at the zone-boundary point k = (0, 1, 0). Here k is in the reciprocal axes of the conventional cell."]}, "run_times": {"relaxation_and_ground_state": ["The learned potential PET-MAD, first guess at the structure, which DFT may not use (12 atoms): 10 s on 4 vCPUs (AMD EPYC).", "r²SCAN single point, 3 runs (12 atoms): from 12 s (24 k-points) to 23 s (144 k-points) on 4 vCPUs, summing to 53 s.", "r²SCAN relaxation (12 atoms, 48 k-points, 6 steps): 28 s on 4 vCPUs (AMD EPYC).", "r²SCAN single point with band energies, 2 runs (12 atoms, 48 k-points): 19 s (bands at 13 k-points) and 27 s (bands at 52 k-points) on 4 vCPUs (Intel Xeon).", "r²SCAN+SOC single point with band energies (12 atoms, 24 k-points, bands at 9 k-points): 17 s on 16 vCPUs (AMD EPYC).", "Together these used 14 vCPU-minutes."]}}